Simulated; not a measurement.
{"formula": "Cs4TlI5", "space_group": "I4", "property": "electric field gradients and quadrupole couplings", "method": {"name": "r²SCAN+rVV10", "program": "dft", "known_error": "In our tests on 74 crystals, 83 quadrupole couplings of various elements lay typically 10% from the measured ones, and within 25% four times in five, though small ones can be far off."}, "notes": ["The gradients are for atoms at rest. Vzz is the tensor's principal value of largest size. A coupling is the size of eQVzz/h, for the isotope's tabulated quadrupole moment Q (Stone, IAEA, INDC(NDS)-0833, 2021). A site's number counts its element's sites in the structure's order.", "Spin–orbit coupling is left out, which can move the gradients at and beside Tl and I. In our tests it moved some heavy elements' by next to nothing, and Bi's in Bi₂Se₃ by over half.", "We haven't compared a gradient at Tl with measurement, so the known error doesn't cover it.", "The remaining notes are on the crystal's structure and ground state.", "Without spin–orbit coupling, the gap in r²SCAN+rVV10 of a halide of Tl or Pb is typically about 10% too narrow.", "With spin–orbit coupling a gap in r²SCAN+rVV10 is usually too narrow, so it needn't be nearer the real one than the gap without."], "values": {"sites": {"Cs": {"Vzz_1e21_V_per_m2": 1.76, "asymmetry": 0.71, "isotope": "133Cs", "quadrupole_coupling_size_MHz": 0.146, "highest_NQR_line_MHz": 0.03}, "Tl": {"Vzz_1e21_V_per_m2": 2.75, "asymmetry": 0.0}, "I1": {"Vzz_1e21_V_per_m2": 11.2, "asymmetry": 0.0, "Vzz_axis": "along c (towards a neighbouring Tl)", "isotope": "127I", "quadrupole_coupling_size_MHz": 186, "highest_NQR_line_MHz": 55.9}, "I2": {"Vzz_1e21_V_per_m2": 5.84, "asymmetry": 0.02, "Vzz_axis": "at right angles to c (along its bonds to Cs and Tl)", "isotope": "127I", "quadrupole_coupling_size_MHz": 97.1, "highest_NQR_line_MHz": 29.1}}}, "structure": {"cell": {"a": 11.886, "c": 7.568}, "sites": [["Cs", "8c", 0.0941, 0.3003, 0], ["Tl", "2a", 0, 0, 0.4955], ["I", "2a", 0, 0, 0.0388], ["I", "8c", 0.0958, 0.2834, 0.5001]], "relaxed_in": "r²SCAN+rVV10", "starting_structure": "a calculated one from the Alexandria database"}, "ground_state": {"method": "r²SCAN+rVV10", "program": "dft", "energy_above_hull_meV_per_atom": 49, "magnetic_order": "none"}, "notes_on_the_results": {"notes": ["By Löwdin's projections, I1's p orbital along the axis of Vzz holds 1.75 electrons, and the two across it 1.80 each on average; I2's p orbital along the axis of Vzz holds 1.77 electrons, and the two across it 1.80 each on average. These counts move charge from anions to cations, so they compare only between sites with like neighbours, and to about 0.03 electron. In our tests an imbalance of under 0.2 electron followed the gradient poorly."]}, "run_times": {"this_property": ["r²SCAN+rVV10 single point with electric field gradients (10 atoms, 96 k-points): 84 s on 4 vCPUs (Intel Xeon).", "r²SCAN+rVV10 single point (10 atoms, 96 k-points): 1.7 min on 4 vCPUs (Intel Xeon).", "Together these used 12 vCPU-minutes."]}}